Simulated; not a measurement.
{"formula": "ZrZnAl4", "space_group": "Cmmm", "property": "plasma frequency and Fermi velocity", "method": {"name": "r²SCAN", "program": "The DFT code and BoltzTraP2 26.3.1", "known_error": "In our tests on 28 metals, its plasma frequencies missed the measured ones by 13% in the median and were mostly too high, most of all in the magnets Fe and FeSn, at 1.7 and 2.6 times the measured."}, "notes": ["BoltzTraP2 interpolated the bands from 2299 irreducible k-points. The sums over the Fermi surface are at 300 K, without spin–orbit coupling. The plasma frequency is Drude's, unscreened. All electrons are taken to have one mean free path λ, which isn't calculated. Correlations that make electrons heavier are left out."], "structure": {"cell": {"a": 4.096, "b": 12.276, "c": 3.977}, "sites": [["Zr", "2a", 0, 0, 0], ["Zn", "2c", 0.5, 0, 0.5], ["Al", "4i", 0, 0.3333, 0], ["Al", "4j", 0, 0.1708, 0.5]], "relaxed_in": "r²SCAN", "starting_structure": "a calculated one from the Alexandria database"}, "values": {"plasma_frequency_eV": 4.36, "rms_fermi_velocity_1e5_m_per_s": 5.41, "resistivity_times_mean_free_path_1e-16_ohm_m2": 15.2, "lowest_plasma_frequency_eV": 3.5, "highest_plasma_frequency_eV": 5.17, "resistivity_times_mean_free_path_along_best_axis_1e-16_ohm_m2": 11.7, "resistivity_times_mean_free_path_along_worst_axis_1e-16_ohm_m2": 20.7}, "ground_state": {"method": "r²SCAN", "program": "dft", "energy_above_hull_meV_per_atom": 96, "magnetic_order": "none"}, "notes_on_the_results": {"notes": ["The plasma frequency is 5.17 eV along a, 4.26 along b and 3.50 along c, with a root mean square of 4.36. On their own k-mesh, these sums have 0.42 states per eV and atom at the Fermi level.", "The resistivity times λ is 11.7 × 10⁻¹⁶ Ω m² along a, 15.7 along b and 20.7 along c, with a harmonic mean of 15.2."]}, "run_times": {"this_property": ["r²SCAN single point with band energies (6 atoms, 480 k-points, bands at 136 k-points): 12 s on 4 vCPUs (Intel Xeon).", "r²SCAN single point with band energies, 6 runs (6 atoms, 480 k-points): from 4 s (bands at 342 k-points) to 16 s (bands at 2,299 k-points) on 16 vCPUs, summing to 53 s.", "BoltzTraP2, band interpolation and Boltzmann transport, 4 runs (6 atoms, 4 bands): from 8 s (136 irreducible k-points) to 33 s (2,299 irreducible k-points) on 4 vCPUs (AMD EPYC), summing to 60 s.", "Together these used 19 vCPU-minutes."]}}